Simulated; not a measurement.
{"material": "amorphous SiO₂/largely crystalline HfO₂ with an oxide layer of 75% Tb and 25% Sc", "family": "dipole layers between amorphous silica and largely crystalline hafnia", "design": {"dopant": "Sc", "codopant": "Tb", "share": 75}, "added_cations_1e14_per_cm2": {"Sc": 1.81, "Tb": 5.44}, "method": "Learned potentials made this structure. NEP89 quenched the two films, and PET-MAD relaxed them, and then, with every mass set to 25 u, melted the middle of the stack at 5000 K, held it at 3200 K for 4.5 ps, cooled it to 1400 K in 9 ps and then to 100 K, and relaxed it. r²SCAN in our DFT code at 500 eV (PAW, Γ point, dipole correction) then relaxed it for up to 12 steps, towards 0.12 eV/Å. Atoms tagged 0 stayed where the potentials put them, and those tagged 2 moved as one body. The undoped stacks' and crystalline oxides' values were calculated beforehand in our DFT code, with the same PAW files. A threshold shift is the vacuum step of a blank, which is the same stack with a layer of HfO₂, less this stack's. The learned potential is poor for open 4f shells, so it melted Y in place of Tb, and only the DFT relaxation tells the two apart. There Tb is trivalent, with its 4f electrons held in the core, so their levels are left out of the gap.", "check_against_measurements": "This method missed its check: for six elements, differences between mean shifts were 0.32 V off, where 0.25 was allowed and predicting no change gives 0.44. That supports a large change's direction, and not its size. The other quantities are unchecked. Measured with Sc alone, in other stacks: −0.05 V for a whole film of its oxide, with fixed charge taken out (Adachi et al., ECS Transactions 11(4), 157, 2007). No measured shift was compared for Tb.", "limits": "There is no silicon channel, gate metal or fixed charge, and the layer was put at the interface by hand. The potentials have no explicit long-range electrostatics. PET-MAD's energies favour large dipoles more than r²SCAN's do, so it probably exaggerates differences between layers. The slab's free faces can set its gap. The melt's height is fixed by an assumed volume for each oxide, which the added thickness mostly repeats.", "note": "This is one small glass. Its step scatters from glass to glass by 0.6 to 1.2 V, depending on the layer, so only the mean of many is a prediction. A state's shares are as our DFT code divides it among the atoms, and another division would give other shares.", "caution": "Some of these results are doubtful; see the notes after them.", "zero_of_the_shifts": "The blank only adds HfO₂ to HfO₂, which should shift nothing, yet its vacuum step lies 0.26 ± 0.05 V from that of the stack with no layer, for an unknown cause. So the zero of these shifts is unsure by about that much, and those from the blank were mostly more negative than the measured ones. This layer's mean shift is negative from the blank and positive from the stack with no layer, so the calculation doesn't show which way it moves a threshold.", "threshold_shift_of_all_cells_V": {"mean": -0.254, "standard_error": 0.078, "cells": 127, "mean_from_the_stack_with_no_layer": 0.014}, "r2SCAN": {"vacuum_step_hafnia_less_silica_eV": -0.77, "slab_gap_eV": 4.264, "highest_filled_state_shares": {"Si": 0.0, "O": 0.95, "Hf": 0.03, "Tb": 0.01, "Sc": 0.0}, "lowest_empty_state_shares": {"Si": 0.0, "O": 0.41, "Hf": 0.58, "Tb": 0.0, "Sc": 0.0}, "threshold_shift_V": -1.071, "largest_force_left_eV_per_angstrom": 0.082, "dopants": {"Sc": {"effective_coordination_number": 4.87, "oxygen_bond_angstrom": 2.086, "share_of_its_oxygens_on_Si": 0.36, "share_of_its_oxygens_on_Hf": 0.64}, "Tb": {"effective_coordination_number": 5.54, "oxygen_bond_angstrom": 2.309, "share_of_its_oxygens_on_Si": 0.46, "share_of_its_oxygens_on_Hf": 0.65}}, "Si_O_Si_bridges": 40, "oxygens_on_one_Si": 16, "O_O_bonds": 0}, "structure_from_the_learned_potentials": {"cell_angstrom": [10.5, 10.5, 29.0], "elements": "Si O O O O Si Si O O O Si O Si O O Si Si O Si Si O O O O O O O Si O O Si O O O O O O O Si O Si Si O O Si O Si O O O O Si O O O O Si O O O Si O O Si O O Si O O Si Si Si O O O O Hf O O Hf Hf O O O O O Hf O O O O O Hf O O O Hf O O O O O O Hf O O Hf Hf Hf O O O O O Hf O O Hf Hf Hf O O Hf O O Hf O O O O Hf Hf O O Hf O Hf O Hf Hf O Hf Hf O O O O O Tb O O Tb O Tb O O Sc Tb O O O Tb Tb Sc", "tags": "11111010010010001101010101001101001111001001101010010010000111100101101111211121121112111212112221221111212212122111111222222121212211222212222211111111111111111111", "positions_angstrom": [[7.501, 4.924, 14.271], [9.421, 8.532, 13.171], [3.567, 8.493, 11.671], [0.027, 6.731, 14.882], [8.247, 5.266, 12.835], [1.683, 9.349, 5.956], [9.186, 6.78, 9.693], [3.358, 4.165, 8.551], [4.925, 0.256, 5.713], [8.516, 7.814, 10.793], [9.61, 0.079, 6.14], [5.833, 0.377, 8.18], [3.879, 1.951, 11.312], [0.012, 7.313, 8.832], [5.95, 8.423, 5.384], [5.747, 9.278, 8.45], [8.576, 2.139, 10.047], [4.131, 1.396, 15.714], [7.364, 8.308, 6.228], [6.647, 0.686, 11.944], [2.105, 6.207, 7.799], [0.143, 4.184, 12.394], [8.967, 1.576, 5.962], [9.271, 10.18, 17.908], [4.511, 8.769, 7.504], [5.462, 8.634, 9.899], [7.072, 8.589, 7.811], [4.584, 9.181, 5.91], [10.193, 1.944, 10.279], [2.473, 5.165, 13.23], [1.116, 0.447, 8.261], [5.028, 0.828, 11.653], [8.209, 4.13, 6.652], [3.106, 8.949, 5.232], [7.639, 6.118, 15.444], [2.27, 1.657, 11.691], [7.571, 1.035, 10.64], [6.987, 9.572, 12.084], [8.014, 2.541, 6.884], [8.266, 6.064, 8.552], [10.438, 8.291, 14.462], [0.682, 6.831, 7.427], [0.907, 7.991, 6.349], [0.222, 0.301, 12.287], [8.018, 8.306, 12.328], [1.533, 2.036, 8.246], [8.701, 10.123, 16.358], [8.243, 2.182, 8.456], [1.9, 5.029, 10.479], [2.145, 10.183, 7.268], [6.48, 2.259, 6.476], [0.844, 1.107, 11.071], [10.131, 0.107, 7.697], [10.202, 5.732, 6.771], [7.043, 1.418, 13.293], [7.892, 6.78, 6.059], [8.597, 5.654, 7.003], [3.987, 2.076, 7.286], [8.492, 9.428, 5.82], [9.666, 5.534, 10.553], [1.373, 5.324, 12.035], [3.69, 6.688, 9.538], [8.295, 3.439, 10.979], [5.31, 1.259, 6.917], [0.48, 10.253, 5.262], [3.748, 1.843, 9.716], [3.064, 2.584, 8.484], [1.256, 10.472, 9.858], [9.914, 9.164, 15.76], [2.675, 5.5, 9.119], [4.445, 7.571, 10.613], [9.169, 4.57, 11.727], [4.238, 8.832, 16.639], [5.788, 5.651, 17.771], [2.074, 9.147, 21.954], [7.257, 9.449, 16.119], [5.063, 8.183, 13.273], [1.561, 5.35, 17.851], [9.072, 9.147, 21.952], [4.261, 9.322, 18.507], [2.06, 6.169, 19.582], [3.824, 8.821, 23.766], [3.536, 7.6, 19.377], [4.401, 6.863, 14.568], [0.292, 10.355, 20.138], [2.07, 1.175, 21.752], [1.932, 1.002, 19.556], [0.305, 5.069, 20.167], [3.8, 5.2, 20.132], [5.573, 3.896, 21.952], [7.375, 0.034, 20.148], [9.074, 3.899, 21.956], [5.369, 6.439, 19.592], [6.99, 7.535, 13.311], [3.823, 1.128, 23.706], [0.322, 6.38, 23.717], [3.825, 10.26, 22.236], [0.461, 4.2, 15.746], [7.323, 6.379, 23.712], [2.074, 3.899, 21.951], [9.375, 7.144, 17.644], [7.319, 5.48, 19.975], [3.879, 0.195, 20.12], [5.879, 1.381, 19.687], [0.326, 3.569, 23.766], [0.481, 7.564, 19.548], [5.573, 7.675, 23.342], [0.322, 10.262, 22.237], [9.483, 5.525, 16.202], [7.322, 3.569, 23.768], [0.276, 2.134, 18.894], [0.322, 8.823, 23.765], [9.071, 1.175, 21.756], [8.588, 3.938, 15.004], [4.35, 2.776, 17.079], [5.316, 3.187, 18.999], [2.827, 2.336, 18.373], [7.0, 3.978, 18.128], [9.303, 6.139, 19.473], [9.072, 7.675, 23.343], [9.074, 6.426, 21.758], [3.824, 6.379, 23.714], [5.572, 2.424, 23.342], [5.571, 1.174, 21.756], [0.323, 1.129, 23.709], [0.421, 8.672, 17.898], [7.321, 8.82, 23.767], [0.891, 6.852, 12.019], [5.571, 6.422, 21.759], [5.944, 8.145, 18.666], [9.073, 2.424, 23.342], [2.072, 7.676, 23.346], [1.192, 1.498, 15.851], [6.344, 2.94, 16.574], [0.324, 5.014, 22.243], [5.574, 9.146, 21.95], [3.824, 5.013, 22.241], [7.324, 1.128, 23.713], [9.16, 0.992, 19.562], [7.324, 5.011, 22.24], [2.072, 6.426, 21.761], [2.073, 2.424, 23.338], [7.324, 10.262, 22.239], [3.823, 3.57, 23.766], [7.724, 2.393, 19.226], [4.304, 3.368, 11.868], [6.008, 4.467, 14.046], [1.399, 8.91, 14.065], [2.277, 5.969, 15.584], [5.119, 6.57, 11.696], [3.22, 4.132, 16.292], [10.196, 2.317, 14.649], [4.793, 9.818, 14.244], [1.342, 8.858, 11.86], [8.649, 1.068, 15.67], [2.133, 10.038, 18.13], [4.522, 4.979, 12.912], [2.746, 10.212, 15.607], [8.952, 4.662, 17.992], [5.346, 0.557, 18.008], [1.648, 7.884, 16.667], [6.233, 0.901, 15.223], [6.06, 7.53, 16.434], [1.332, 3.298, 17.357]]}, "structure_after_r2SCAN": {"cell_angstrom": [10.5, 10.5, 29.0], "elements": "Si O O O O Si Si O O O Si O Si O O Si Si O Si Si O O O O O O O Si O O Si O O O O O O O Si O Si Si O O Si O Si O O O O Si O O O O Si O O O Si O O Si O O Si O O Si Si Si O O O O Hf O O Hf Hf O O O O O Hf O O O O O Hf O O O Hf O O O O O O Hf O O Hf Hf Hf O O O O O Hf O O Hf Hf Hf O O Hf O O Hf O O O O Hf Hf O O Hf O Hf O Hf Hf O Hf Hf O O O O O Tb O O Tb O Tb O O Sc Tb O O O Tb Tb Sc", "tags": "11111010010010001101010101001101001111001001101010010010000111100101101111211121121112111212112221221111212212122111111222222121212211222212222211111111111111111111", "positions_angstrom": [[7.704, 4.621, 14.13], [9.544, 8.418, 13.13], [3.633, 8.37, 11.655], [0.251, 6.466, 14.694], [8.366, 5.219, 12.739], [1.683, 9.349, 5.956], [9.218, 6.714, 9.691], [3.358, 4.165, 8.551], [4.925, 0.256, 5.713], [8.556, 7.69, 10.825], [9.61, 0.079, 6.14], [5.833, 0.377, 8.18], [3.959, 1.882, 11.265], [0.012, 7.313, 8.832], [5.95, 8.423, 5.384], [5.747, 9.278, 8.45], [8.602, 2.059, 10.038], [4.336, 1.121, 15.789], [7.364, 8.308, 6.228], [6.712, 0.547, 11.932], [2.105, 6.207, 7.799], [0.243, 4.102, 12.294], [8.967, 1.576, 5.962], [9.536, 9.774, 17.779], [4.511, 8.769, 7.504], [5.486, 8.628, 9.888], [7.072, 8.589, 7.811], [4.584, 9.181, 5.91], [10.229, 1.895, 10.257], [2.6, 5.108, 13.092], [1.116, 0.447, 8.261], [5.107, 0.753, 11.585], [8.209, 4.13, 6.652], [3.106, 8.949, 5.232], [7.916, 5.736, 15.343], [2.345, 1.603, 11.667], [7.655, 0.904, 10.63], [7.024, 9.413, 12.056], [8.014, 2.541, 6.884], [8.266, 6.064, 8.552], [10.644, 8.032, 14.326], [0.682, 6.831, 7.427], [0.907, 7.991, 6.349], [0.278, 0.383, 12.37], [8.098, 8.184, 12.363], [1.533, 2.036, 8.246], [8.956, 9.756, 16.241], [8.243, 2.182, 8.456], [1.905, 4.978, 10.429], [2.145, 10.183, 7.268], [6.48, 2.259, 6.476], [0.889, 1.104, 11.084], [10.131, 0.107, 7.697], [10.202, 5.732, 6.771], [7.124, 1.217, 13.299], [7.892, 6.78, 6.059], [8.597, 5.654, 7.003], [3.987, 2.076, 7.286], [8.492, 9.428, 5.82], [9.726, 5.404, 10.433], [1.434, 5.265, 11.985], [3.723, 6.657, 9.523], [8.329, 3.339, 10.991], [5.31, 1.259, 6.917], [0.48, 10.253, 5.262], [3.76, 1.789, 9.677], [3.064, 2.584, 8.484], [1.263, 10.45, 9.862], [10.199, 8.845, 15.671], [2.675, 5.5, 9.119], [4.532, 7.506, 10.579], [9.268, 4.477, 11.647], [4.558, 8.461, 16.418], [6.051, 5.168, 17.575], [2.453, 8.682, 21.724], [7.542, 9.043, 15.972], [5.165, 8.039, 13.221], [1.827, 5.008, 17.595], [9.452, 8.682, 21.722], [4.595, 8.896, 18.289], [2.408, 5.718, 19.34], [4.203, 8.356, 23.536], [3.871, 7.156, 19.139], [4.56, 6.59, 14.402], [0.688, 9.912, 19.888], [2.449, 0.709, 21.522], [2.299, 0.656, 19.333], [0.681, 4.599, 19.94], [4.146, 4.746, 19.893], [5.952, 3.43, 21.722], [7.756, -0.418, 19.948], [9.453, 3.434, 21.726], [5.7, 5.998, 19.38], [7.105, 7.448, 13.412], [4.202, 0.663, 23.476], [0.701, 5.915, 23.487], [4.204, 9.794, 22.006], [0.715, 3.86, 15.473], [7.702, 5.914, 23.482], [2.453, 3.433, 21.721], [9.717, 6.751, 17.477], [7.681, 5.02, 19.742], [4.257, -0.21, 19.877], [6.249, 0.903, 19.455], [0.705, 3.104, 23.536], [0.834, 7.12, 19.378], [5.952, 7.209, 23.112], [0.701, 9.796, 22.007], [9.78, 5.16, 15.987], [7.701, 3.104, 23.538], [0.607, 1.707, 18.673], [0.701, 8.357, 23.535], [9.45, 0.71, 21.526], [8.832, 3.596, 14.702], [4.631, 2.644, 16.942], [5.687, 2.74, 18.843], [3.119, 2.08, 18.195], [7.365, 3.546, 17.971], [9.685, 5.683, 19.257], [9.452, 7.21, 23.113], [9.453, 5.961, 21.528], [4.204, 5.913, 23.484], [5.952, 1.958, 23.112], [5.95, 0.709, 21.526], [0.702, 0.663, 23.479], [0.702, 8.316, 17.8], [7.7, 8.355, 23.537], [0.923, 6.79, 11.935], [5.95, 5.957, 21.529], [6.265, 7.691, 18.447], [9.452, 1.958, 23.112], [2.451, 7.211, 23.116], [1.385, 1.225, 15.715], [6.641, 2.591, 16.394], [0.703, 4.548, 22.013], [5.953, 8.68, 21.72], [4.203, 4.547, 22.011], [7.703, 0.662, 23.483], [9.523, 0.584, 19.386], [7.703, 4.546, 22.01], [2.451, 5.961, 21.531], [2.452, 1.958, 23.108], [7.704, 9.796, 22.009], [4.202, 3.104, 23.536], [8.091, 1.947, 19.0], [4.397, 3.31, 11.768], [6.189, 4.25, 13.911], [1.561, 8.73, 13.909], [2.496, 5.712, 15.43], [5.292, 6.513, 11.605], [3.482, 3.848, 15.99], [10.355, 1.907, 14.387], [4.815, 9.685, 14.113], [1.439, 8.796, 11.75], [8.882, 0.707, 15.573], [2.494, 9.716, 17.914], [4.687, 4.885, 12.854], [2.942, 9.92, 15.54], [9.307, 4.242, 17.754], [5.831, 0.024, 17.79], [1.929, 7.629, 16.504], [6.409, 0.529, 15.272], [6.357, 7.116, 16.241], [1.564, 2.846, 17.049]]}, "notes_on_the_results": {"known_limit": "Where our DFT code holds a lanthanide's 4f shell in the core, it uses pslibrary's PAW files with an added f projector. That projector was set by agreement with VASP, so a repeat in VASP isn't wholly independent. "}, "run_times": ["melt and quench of 2 cells with the learned potential PET-MAD, 64 runs (164 atoms): 1,965 to 4,419 s each on 4 vCPUs (AMD EPYC, Intel Xeon).", "r²SCAN relaxation in our DFT code, 128 runs (164 atoms): 109 to 863 s each on 16 vCPUs (AMD EPYC, Intel Xeon).", "HSE06 single point in our DFT code, 4 runs (164 atoms): 542 to 845 s each on 16 vCPUs (AMD EPYC, Intel Xeon)."]}